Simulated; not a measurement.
{"material": "amorphous Fe₅₇P₂₀W₁₃Co₁₀", "nominal_atomic_percent": {"Co": 10.0, "Fe": 57.0, "P": 20.0, "W": 13.0}, "how_its_cells_were_made": "The learned potential PET-OMat-S 1.0 cooled 4 melts of about 100 atoms (starting temperature 1900 to 2100 K) at 21 to 24 K/ps, with its pressure corrected to DFT's, to 45% of their starting temperature, and then to 300 K in a few ps. VASP, in r²SCAN at one k-point, with collinear spin from a ferromagnetic start, then relaxed each glass's atoms and volume at 0 K. So fast a quench leaves more disorder than a real glass has, and the composition may really crystallise or unmix.", "cell": "Number 1 of 4. One cell's values scatter about the glass's.", "atoms_in_the_cell": {"Co": 10, "Fe": 57, "P": 20, "W": 13}, "structure": {"method": "A learned potential's quench, relaxed in r²SCAN by VASP.", "cubic_cell_side_angstrom": 10.697, "positions_angstrom": {"Co": [[9.62, 3.24, 2.56], [9.42, 4.58, 4.77], [1.14, 3.06, 1.33], [9.32, 6.64, 6.38], [2.43, 0.87, 8.95], [6.51, 1.49, 5.65], [5.24, 10.57, 9.46], [8.11, 10.63, 1.23], [1.03, 7.66, 5.9], [4.22, 8.12, 9.0]], "Fe": [[4.49, 2.56, 4.32], [3.19, 1.45, 2.11], [0.63, 1.28, 3.05], [0.19, 6.91, 10.12], [4.54, 4.74, 8.41], [7.25, 9.75, 4.93], [0.31, 4.48, 9.62], [1.91, 5.45, 0.97], [8.66, 5.63, 2.61], [7.03, 5.99, 0.22], [9.73, 1.61, 0.46], [9.0, 8.57, 2.66], [10.4, 6.83, 4.14], [2.82, 9.83, 2.44], [0.68, 6.3, 7.79], [6.65, 7.09, 2.92], [4.69, 0.17, 3.59], [3.59, 3.92, 1.87], [8.34, 3.92, 0.29], [3.54, 9.81, 0.13], [10.24, 4.18, 7.21], [5.44, 0.07, 1.31], [3.93, 6.2, 6.45], [6.87, 0.87, 3.33], [7.02, 3.92, 8.73], [5.79, 8.37, 0.35], [5.27, 8.21, 6.62], [8.22, 7.74, 9.45], [9.61, 9.0, 5.39], [4.69, 8.49, 2.5], [0.44, 2.96, 5.04], [6.33, 10.42, 7.27], [0.08, 6.91, 1.85], [5.39, 4.03, 10.64], [1.26, 10.03, 6.84], [0.42, 1.74, 7.15], [2.03, 4.02, 7.46], [5.55, 2.52, 2.12], [10.63, 0.18, 9.0], [2.45, 0.63, 4.73], [1.16, 8.84, 1.18], [6.08, 3.98, 6.28], [3.01, 7.53, 0.67], [4.88, 4.94, 4.0], [6.61, 6.33, 5.58], [6.35, 6.33, 8.14], [3.73, 10.15, 7.56], [4.62, 6.09, 1.69], [8.46, 2.82, 6.43], [9.83, 9.22, 10.66], [8.9, 5.49, 9.02], [0.74, 4.8, 3.19], [4.22, 1.66, 0.02], [1.68, 9.05, 9.36], [2.56, 4.53, 4.75], [7.81, 8.41, 7.01], [9.21, 2.44, 8.88]], "P": [[4.81, 7.16, 4.36], [0.13, 0.37, 5.14], [7.15, 1.7, 7.93], [6.43, 4.79, 2.06], [2.72, 1.55, 6.82], [3.95, 3.85, 6.27], [0.76, 5.39, 5.62], [8.01, 4.97, 6.84], [6.82, 9.42, 2.52], [8.78, 7.27, 0.81], [2.67, 8.02, 7.36], [8.28, 7.37, 4.52], [10.35, 4.76, 1.07], [0.74, 2.26, 9.64], [6.31, 8.73, 8.75], [7.93, 2.08, 1.87], [4.93, 10.51, 5.68], [10.23, 10.39, 1.94], [2.14, 2.88, 3.43], [4.82, 6.31, 10.12]], "W": [[1.47, 0.53, 0.53], [8.07, 10.4, 9.33], [2.5, 6.85, 3.33], [10.14, 8.53, 8.03], [8.95, 0.27, 6.83], [4.7, 2.18, 8.14], [6.81, 1.8, 10.41], [0.86, 9.14, 3.77], [2.54, 6.08, 9.24], [3.23, 8.84, 5.03], [2.79, 3.49, 10.01], [8.93, 1.63, 4.38], [7.19, 3.57, 3.99]]}}, "density": {"method": "The volume that VASP's r²SCAN gave after the learned potential's quench.", "known_error": "Against 31 measured amorphous metals it was 3% high on average, and its root-mean-square error in a change was 9%.", "g_per_cm3": 9.2}}